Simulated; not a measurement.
{"material": "amorphous SiO₂/largely crystalline HfO₂ with an oxide layer of 75% Ag and 25% B", "family": "dipole layers between amorphous silica and largely crystalline hafnia", "design": {"dopant": "B", "codopant": "Ag", "share": 75}, "added_cations_1e14_per_cm2": {"Ag": 5.44, "B": 1.81}, "method": "Learned potentials made this structure. NEP89 quenched the two films, and PET-MAD relaxed them, and then, with every mass set to 25 u, melted the middle of the stack at 5000 K, held it at 3200 K for 4.5 ps, cooled it to 1400 K in 9 ps and then to 100 K, and relaxed it. r²SCAN at 500 eV (PAW, Γ point, dipole correction) then relaxed it for up to 12 steps, towards 0.12 eV/Å. Atoms tagged 0 stayed where the potentials put them, and those tagged 2 moved as one body. The undoped stacks' and crystalline oxides' values were calculated beforehand in the DFT code, with the same PAW files. A threshold shift is the vacuum step of a blank, which is the same stack with a layer of HfO₂, less this stack's.", "check_against_measurements": "This method missed its check: for six elements, differences between mean shifts were 0.32 V off, where 0.25 was allowed and predicting no change gives 0.44. That supports a large change's direction, and not its size. The other quantities are unchecked. No measured shift was compared for Ag. No measured shift was compared for B.", "limits": "There is no silicon channel, gate metal or fixed charge, and the layer was put at the interface by hand. The potentials have no explicit long-range electrostatics. PET-MAD's energies favour large dipoles more than r²SCAN's do, so it probably exaggerates differences between layers. The slab's free faces can set its gap. The melt's height is fixed by an assumed volume for each oxide, which the added thickness mostly repeats.", "note": "This is one small glass. Its step scatters from glass to glass by 0.6 to 1.2 V, depending on the layer, so only the mean of many is a prediction. A state's shares are as the DFT code divides it among the atoms, and another division would give other shares.", "zero_of_the_shifts": "The blank only adds HfO₂ to HfO₂, which should shift nothing, yet its vacuum step lies 0.26 ± 0.05 V from that of the stack with no layer, for an unknown cause. So the zero of these shifts is unsure by about that much, and those from the blank were mostly more negative than the measured ones.", "threshold_shift_of_all_cells_V": {"mean": -0.777, "standard_error": 0.094, "cells": 124, "mean_from_the_stack_with_no_layer": -0.51}, "r2SCAN": {"vacuum_step_hafnia_less_silica_eV": 0.308, "slab_gap_eV": 2.609, "highest_filled_state_shares": {"Si": 0.01, "O": 0.37, "Hf": 0.02, "Ag": 0.6, "B": 0.0}, "lowest_empty_state_shares": {"Si": 0.06, "O": 0.48, "Hf": 0.02, "Ag": 0.43, "B": 0.01}, "threshold_shift_V": -1.556, "largest_force_left_eV_per_angstrom": 0.381, "dopants": {"Ag": {"effective_coordination_number": 3.7, "oxygen_bond_angstrom": 2.409, "share_of_its_oxygens_on_Si": 0.45, "share_of_its_oxygens_on_Hf": 0.77}, "B": {"effective_coordination_number": 2.47, "oxygen_bond_angstrom": 1.322, "share_of_its_oxygens_on_Si": 0.2, "share_of_its_oxygens_on_Hf": 0.6}}, "Si_O_Si_bridges": 43, "oxygens_on_one_Si": 10, "O_O_bonds": 0}, "structure_from_the_learned_potentials": {"cell_angstrom": [10.5, 10.5, 29.0], "elements": "Si O O O O O O Si O Si O O Si O Si Si O O O O O O O Si O Si Si Si O Si O O Si O Si O O O Si Si O O O O O O Si Si O O O O O O Si Si O O O O O Si Si O O O O Si O Si O Si Hf O O Hf O O Hf Hf Hf O O Hf O O Hf O O O O O O Hf Hf O O Hf O O O O O O O O Hf O O Hf O O Hf Hf O O Hf O O O O O O Hf O Hf O O O Hf O O O Hf Hf Hf Hf O O O O O Hf Hf Ag Ag B O Ag O Ag O O O Ag B Ag O", "tags": "11101010101011101001100101010110001111101001011000011100110100110100000121111222111222112121221211121112111222122122121122212111121221212121222211111111111111", "positions_angstrom": [[7.201, 3.916, 12.092], [2.322, 0.091, 11.27], [9.724, 5.509, 17.196], [4.388, 4.452, 6.364], [0.385, 8.868, 11.972], [7.135, 4.186, 6.297], [9.697, 1.18, 10.991], [8.097, 5.47, 6.673], [7.222, 2.31, 12.385], [2.338, 1.19, 6.108], [6.347, 1.313, 10.108], [5.652, 2.505, 7.742], [5.77, 7.452, 9.884], [7.11, 6.56, 10.108], [9.816, 5.349, 13.113], [0.326, 8.301, 8.734], [8.254, 8.334, 12.151], [5.387, 7.601, 8.342], [7.51, 8.94, 7.275], [6.182, 8.883, 10.503], [3.799, 6.118, 13.344], [2.685, 3.723, 8.076], [7.8, 0.941, 7.866], [1.584, 3.117, 13.54], [9.202, 10.196, 5.72], [6.227, 1.222, 11.73], [0.176, 9.542, 6.051], [8.094, 9.444, 16.546], [9.549, 5.746, 5.972], [3.164, 1.444, 11.443], [9.985, 6.388, 11.853], [5.148, 8.707, 6.08], [6.307, 1.23, 8.513], [0.181, 9.492, 7.665], [1.842, 9.044, 11.251], [5.71, 4.404, 12.387], [9.609, 8.127, 9.811], [4.571, 6.775, 10.768], [7.374, 5.147, 9.394], [5.132, 10.328, 6.336], [8.394, 4.564, 12.945], [1.743, 5.409, 6.136], [5.978, 4.854, 8.578], [0.82, 1.959, 14.374], [0.517, 6.892, 7.943], [3.41, 2.034, 9.911], [4.238, 7.265, 12.335], [0.481, 6.482, 6.369], [0.49, 7.967, 5.584], [2.345, 2.781, 5.651], [3.814, 0.568, 5.791], [2.969, 8.262, 12.094], [1.644, 8.586, 9.691], [2.801, 3.753, 14.336], [2.765, 4.144, 6.506], [6.256, 7.944, 7.011], [7.656, 4.035, 10.501], [5.599, 8.036, 12.848], [8.501, 5.274, 8.248], [4.634, 1.324, 12.078], [6.557, 0.323, 5.674], [7.849, 10.387, 6.604], [6.735, 8.868, 12.044], [2.219, 2.529, 12.126], [1.267, 0.123, 5.479], [0.811, 2.531, 9.585], [5.297, 0.058, 7.962], [2.272, 2.344, 8.822], [1.971, 1.234, 7.692], [5.749, 4.013, 7.188], [7.004, 6.656, 6.393], [9.649, 7.918, 11.442], [10.049, 2.314, 23.086], [6.325, 5.69, 14.758], [7.301, 4.035, 19.828], [8.566, 3.829, 18.198], [7.158, 7.602, 19.882], [3.651, 4.063, 23.512], [2.209, 7.562, 21.991], [4.8, 5.811, 23.079], [4.738, 4.473, 14.511], [9.688, 6.072, 14.544], [2.167, 7.466, 19.902], [10.047, 5.813, 23.094], [6.049, 5.812, 21.494], [6.091, 0.561, 23.46], [0.788, 5.789, 19.43], [7.152, 5.484, 17.636], [8.9, 7.564, 23.521], [10.049, 4.206, 19.551], [8.903, 0.57, 23.521], [4.243, 2.19, 18.04], [8.9, 4.062, 23.516], [4.798, 9.309, 23.084], [0.741, 2.445, 19.311], [0.799, 9.307, 21.509], [5.668, 2.704, 14.865], [7.165, 2.056, 15.853], [6.78, 10.408, 12.475], [0.842, 4.065, 23.459], [4.84, 7.489, 18.665], [4.225, 4.804, 16.393], [8.342, 3.644, 15.916], [3.327, 9.31, 21.697], [10.291, 7.433, 18.862], [2.075, 4.024, 19.861], [3.347, 3.972, 17.945], [8.578, 2.315, 21.697], [0.843, 0.563, 23.459], [7.464, 7.564, 21.987], [9.565, 9.482, 17.258], [3.651, 7.561, 23.511], [10.05, 9.313, 23.096], [2.915, 7.734, 18.136], [8.577, 9.316, 21.71], [3.323, 5.812, 21.695], [6.109, 9.318, 19.362], [0.806, 2.312, 21.503], [4.81, 4.317, 19.341], [6.93, 2.411, 17.762], [0.797, 5.816, 21.507], [3.33, 2.31, 21.702], [6.092, 4.068, 23.459], [6.111, 5.872, 19.295], [3.652, 0.56, 23.515], [5.702, 2.233, 19.354], [1.665, 2.826, 17.57], [4.486, 0.174, 19.535], [6.818, 9.5, 17.524], [7.465, 0.565, 21.993], [2.165, 5.801, 17.939], [8.576, 5.815, 21.706], [6.091, 7.558, 23.455], [7.929, 5.754, 15.739], [7.462, 4.065, 21.987], [10.211, 7.522, 16.932], [4.798, 2.312, 23.092], [7.031, 0.564, 19.871], [6.052, 2.318, 21.509], [1.592, 7.916, 16.455], [0.841, 7.564, 23.469], [6.052, 9.308, 21.502], [2.213, 4.061, 21.986], [2.214, 0.561, 21.988], [4.326, 4.29, 10.626], [1.901, 0.953, 16.263], [3.177, 0.137, 19.062], [8.267, 7.852, 15.991], [9.571, 0.978, 13.348], [2.131, 0.788, 19.744], [10.227, 9.759, 19.494], [0.524, 4.273, 13.025], [9.586, 2.079, 18.307], [7.925, 0.185, 15.482], [0.393, 3.866, 15.973], [0.001, 1.848, 10.298], [2.461, 6.793, 14.9], [2.857, 9.79, 18.029]]}, "structure_after_r2SCAN": {"cell_angstrom": [10.5, 10.5, 29.0], "elements": "Si O O O O O O Si O Si O O Si O Si Si O O O O O O O Si O Si Si Si O Si O O Si O Si O O O Si Si O O O O O O Si Si O O O O O O Si Si O O O O O Si Si O O O O Si O Si O Si Hf O O Hf O O Hf Hf Hf O O Hf O O Hf O O O O O O Hf Hf O O Hf O O O O O O O O Hf O O Hf O O Hf Hf O O Hf O O O O O O Hf O Hf O O O Hf O O O Hf Hf Hf Hf O O O O O Hf Hf Ag Ag B O Ag O Ag O O O Ag B Ag O", "tags": "11101010101011101001100101010110001111101001011000011100110100110100000121111222111222112121221211121112111222122122121122212111121221212121222211111111111111", "positions_angstrom": [[7.374, 4.068, 12.134], [2.134, 0.236, 11.293], [10.195, 6.548, 16.996], [4.388, 4.452, 6.364], [0.348, 8.858, 11.946], [7.135, 4.186, 6.297], [9.808, 1.686, 11.391], [8.097, 5.47, 6.673], [6.99, 2.517, 12.402], [2.338, 1.19, 6.108], [6.352, 1.398, 10.09], [5.652, 2.505, 7.742], [5.798, 7.524, 9.888], [7.111, 6.601, 10.071], [9.994, 5.466, 13.019], [0.326, 8.301, 8.734], [8.255, 8.318, 12.116], [5.387, 7.601, 8.342], [7.51, 8.94, 7.275], [6.285, 8.971, 10.419], [3.93, 6.493, 13.448], [2.685, 3.723, 8.076], [7.8, 0.941, 7.866], [1.966, 3.464, 13.606], [9.202, 10.196, 5.72], [6.214, 1.321, 11.707], [0.176, 9.542, 6.051], [8.588, 10.376, 16.607], [9.549, 5.746, 5.972], [3.142, 1.484, 11.441], [9.978, 6.348, 11.624], [5.148, 8.707, 6.08], [6.307, 1.23, 8.513], [0.181, 9.492, 7.665], [1.78, 9.152, 11.242], [6.088, 4.935, 12.524], [9.577, 8.187, 9.762], [4.596, 6.966, 10.832], [7.359, 5.171, 9.391], [5.132, 10.328, 6.336], [8.775, 4.353, 12.93], [1.743, 5.409, 6.136], [5.978, 4.854, 8.578], [1.177, 2.523, 14.644], [0.517, 6.892, 7.943], [3.393, 1.998, 9.901], [4.276, 7.574, 12.352], [0.481, 6.482, 6.369], [0.49, 7.967, 5.584], [2.345, 2.781, 5.651], [3.814, 0.568, 5.791], [2.976, 8.498, 12.078], [1.63, 8.636, 9.691], [3.399, 3.998, 14.046], [2.765, 4.144, 6.506], [6.256, 7.944, 7.011], [7.734, 4.122, 10.527], [5.605, 8.394, 12.819], [8.501, 5.274, 8.248], [4.612, 1.23, 12.047], [6.557, 0.323, 5.674], [7.849, 10.387, 6.604], [6.819, 9.026, 11.966], [2.309, 2.667, 12.144], [1.267, 0.123, 5.479], [0.822, 2.579, 9.58], [5.297, 0.058, 7.962], [2.272, 2.344, 8.822], [1.971, 1.234, 7.692], [5.749, 4.013, 7.188], [7.004, 6.656, 6.393], [9.634, 7.912, 11.382], [10.555, 3.423, 23.221], [6.693, 6.366, 14.874], [7.819, 5.139, 19.952], [9.05, 4.902, 18.279], [7.665, 8.7, 20.006], [4.157, 5.172, 23.648], [2.714, 8.67, 22.126], [5.305, 6.92, 23.214], [5.166, 5.09, 14.57], [9.75, 6.478, 14.229], [2.67, 8.611, 20.015], [10.553, 6.922, 23.229], [6.555, 6.921, 21.629], [6.597, 1.67, 23.595], [1.41, 6.869, 19.611], [7.664, 6.536, 17.726], [9.405, 8.673, 23.656], [10.587, 5.355, 19.514], [9.408, 1.679, 23.656], [4.716, 3.21, 18.3], [9.406, 5.171, 23.651], [5.303, 10.417, 23.219], [1.202, 3.517, 19.44], [1.304, 10.415, 21.644], [6.175, 3.428, 15.084], [7.696, 2.95, 16.084], [6.975, 10.564, 12.35], [1.348, 5.174, 23.594], [5.364, 8.567, 18.747], [4.353, 5.572, 16.306], [8.813, 4.568, 16.076], [3.832, 10.419, 21.832], [10.733, 8.338, 18.955], [2.586, 5.085, 19.992], [3.792, 4.948, 18.093], [9.084, 3.423, 21.832], [1.348, 1.672, 23.594], [7.97, 8.672, 22.122], [10.049, 10.465, 17.334], [4.156, 8.67, 23.646], [10.555, 10.421, 23.231], [3.443, 8.841, 18.251], [9.083, 10.424, 21.845], [3.829, 6.92, 21.83], [6.621, 10.408, 19.487], [1.311, 3.421, 21.638], [5.327, 5.452, 19.378], [7.408, 3.478, 17.938], [1.303, 6.925, 21.642], [3.835, 3.419, 21.837], [6.597, 5.177, 23.594], [6.651, 6.965, 19.404], [4.157, 1.668, 23.65], [6.232, 3.37, 19.522], [2.104, 3.847, 17.7], [4.93, 1.096, 19.625], [7.333, 10.528, 17.601], [7.971, 1.673, 22.128], [2.773, 6.883, 18.109], [9.082, 6.923, 21.841], [6.596, 8.667, 23.59], [8.361, 6.682, 15.739], [7.968, 5.173, 22.122], [10.711, 8.517, 17.045], [5.303, 3.42, 23.226], [7.506, 1.662, 19.994], [6.557, 3.427, 21.644], [2.099, 8.883, 16.576], [1.347, 8.672, 23.604], [6.558, 10.416, 21.637], [2.719, 5.17, 22.121], [2.72, 1.669, 22.123], [4.017, 4.534, 11.606], [1.939, 1.594, 16.585], [3.627, 1.195, 19.174], [8.776, 8.815, 15.986], [9.766, 1.604, 13.695], [2.623, 1.88, 19.877], [10.757, 10.723, 19.601], [0.927, 4.671, 13.102], [10.037, 3.113, 18.482], [8.443, 1.106, 15.528], [0.922, 4.824, 15.993], [0.048, 2.139, 10.527], [2.758, 7.105, 15.393], [3.235, 10.887, 18.12]]}, "run_times": ["melt and quench of 2 cells with the learned potential PET-MAD, 64 runs (158 atoms): 3,214 to 6,331 s each on 4 vCPUs (AMD EPYC, Intel Xeon).", "r²SCAN relaxation, 126 runs (158 atoms): 135 to 856 s each on 16 vCPUs (AMD EPYC, Intel Xeon).", "HSE06 single point, 4 runs (158 atoms): 378 to 540 s each on 16 vCPUs (AMD EPYC)."]}